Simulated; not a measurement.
{"formula": "Ag3TaS4", "space_group": "P-43m", "property": "point defect", "of": {"defect": "interstitial H"}, "method": {"name": "HSE06 supercell at one k-point, with the atoms held where r²SCAN+rVV10 left them after a search in PBEsol, and corrected for its size", "program": "VASP 6.6.1, with our DFT code for the band gap and the permittivities, and pydefect 0.10.1 for the correction", "known_error": "Hydrogen's levels were 0.09 eV from measured ones on average in eight semiconductors."}, "notes": ["Charges from +1 to −1 were calculated, in a supercell of 48 atoms whose images lie 10.4 Å apart. There, at one mean-value k-point, away from Γ, VASP relaxed ten defect structures with PBEsol, and then, with r²SCAN+rVV10, the best at each charge that the defect held. A relaxation stops, often at its first step in the second functional, once it is predicted to gain under 4 meV more in the first or 8 meV in the second, and that gain is counted. One that runs out of steps may have up to 50 meV left. The size correction (after Kumagai and Oba) uses a static permittivity of 4.9.", "Only its likeliest places were calculated, so a lower one may have been missed. Only the nearest neighbours are listed, so longer bonds may be left out.", "The remaining notes are on the crystal's structure and ground state.", "r²SCAN+rVV10 puts Cu's and Ag's filled d levels too high, so such a compound's gap is typically 0.6 to 1.1 eV too narrow, and can close."], "caution": "Some of these results are doubtful; see the notes after them.", "values": {"host_band_gap_eV": 2.78, "stable_charges": [1, -1], "transition_levels": [{"charges": "+1/-1", "above_valence_band_eV": 1.54, "below_conduction_band_eV": 1.24}]}, "structure": {"cell": {"a": 6.015}, "sites": [["Ag", "3c", 0, 0.5, 0.5], ["Ta", "1b", 0.5, 0.5, 0.5], ["S", "4e", 0.2762, 0.2762, 0.2762]], "relaxed_in": "r²SCAN+rVV10", "starting_structure": "a calculated one, made by putting other elements into a structure from the Materials Project or the Crystallography Open Database and relaxing it with the learned potential PET-OMat"}, "ground_state": {"method": "r²SCAN+rVV10", "program": "our DFT code", "energy_above_hull_meV_per_atom": 34, "magnetic_order": "none"}, "notes_on_the_results": {"notes": ["VASP then ran HSE06 on three of the defect's structures and on the perfect cell, with the atoms held. Those are the states that were stable in r²SCAN or might become so, and the hybrid hasn't tested any other charge. The valence-band top is the perfect cell's highest level, moved by r²SCAN's step from its k-point to the true top, and the gap of 2.8 eV is HSE06's by our DFT code. These values leave out spin–orbit coupling, which narrows the ground state's gap by 0.05 eV.", "As the Fermi level rises through the gap, the defect's charge goes from +1 to −1. (+1/−1) lies 1.54 eV above the valence-band top and 1.24 eV below the conduction-band bottom. It takes more than one electron at once (negative U), and there the charge 0 lies 0.20 eV higher.", "Counting from the valence-band top, the study from r²SCAN+rVV10's energies, in the same gap, has (+1/−1) at 1.45 eV.", "At a charge of +1, it has 1 S at 1.36 Å. At a charge of −1, it has 1 Ta at 1.80 Å.", "HSE06 often makes so wide a gap too narrow, by a few tenths of an eV or, in the widest, by over 2 eV, so levels may lie further from one edge or both than is given, and one just inside the true gap may be missed."]}, "run_times": {"this_property": ["Our DFT code, r²SCAN single point, 2 runs (8 atoms): 7 s (54 k-points) and 8 s (256 k-points) on 4 vCPUs (AMD EPYC).", "Our DFT code, r²SCAN single point with band energies, 3 runs (8 atoms, 54 k-points): from 7 s (bands at 6 k-points) to 11 s (bands at 4 k-points) on 4 vCPUs, summing to 26 s.", "Our DFT code, HSE06 single point with band energies (8 atoms, 54 k-points, bands at 2 k-points): 42 s on 16 vCPUs (AMD EPYC).", "Our DFT code, r²SCAN single point with band energies (8 atoms, 5×5×5 k-mesh, bands at 4 k-points): 6 s on 4 vCPUs (AMD EPYC).", "Our DFT code, r²SCAN DFPT Γ-point phonons, permittivity and Born charges with their ground state (8 atoms, 5×5×5 k-mesh, further k-points of its own for the field's response): 24 s on 16 vCPUs (AMD EPYC).", "pydefect, finite-size charge corrections, 12 runs: 2 to 4 s each on 4 vCPUs, summing to 33 s.", "Its runs, timed or not, include those on the perfect crystal, and the semilocal search for the defect's structures."]}}